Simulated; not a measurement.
{"formula": "Sr2PdPt3Bi4", "space_group": "P-4m2", "property": "band gap", "method": {"name": "HSE06, without phonons or spin–orbit coupling, but for the values that name the coupling", "program": "dft", "known_error": "In our tests HSE06 closed several narrow gaps, of up to 0.3 eV, and an optical one of 0.75 eV. A zero can also be false where the real crystal has a lower symmetry."}, "values": {"band_gap_eV": 0.0, "band_gap_with_spin_orbit_eV": 0.0}, "structure": {"cell": {"a": 4.843, "c": 10.767}, "sites": [["Sr", "2g", 0, 0.5, 0.2353], ["Pd", "1a", 0, 0, 0], ["Pt", "1b", 0.5, 0.5, 0], ["Pt", "2g", 0, 0.5, 0.6271], ["Bi", "1c", 0.5, 0.5, 0.5], ["Bi", "1d", 0, 0, 0.5], ["Bi", "2g", 0, 0.5, 0.8766]], "relaxed_in": "r²SCAN+rVV10", "starting_structure": "a calculated one from the Alexandria database"}, "ground_state": {"method": "r²SCAN+rVV10", "program": "dft", "energy_above_hull_meV_per_atom": 29, "band_gap_eV": 0.0, "band_gap_with_spin_orbit_eV": 0.0, "magnetic_order": "none"}, "notes_on_the_results": {"notes": ["When HSE06 is made self-consistent with spin–orbit coupling, there is still no gap."]}, "run_times": {"this_property": ["HSE06 single point with band energies (10 atoms, 64 k-points, bands at 4 k-points): 55 s on 16 vCPUs (AMD EPYC).", "r²SCAN+SOC single point with band energies (10 atoms, 100 k-points, with a search for the band edges over many further k-points): 37 s on 16 vCPUs (AMD EPYC).", "HSE06+SOC single point with band energies (10 atoms, 64 k-points, bands at 2 k-points): 4.7 min on 32 vCPUs (AMD EPYC).", "r²SCAN single point, 2 runs (10 atoms): 9 s (75 k-points) and 28 s (384 k-points) on 4 vCPUs (AMD EPYC).", "r²SCAN single point with band energies (10 atoms, 192 k-points, bands at 101 k-points): 18 s on 16 vCPUs (AMD EPYC).", "Together these used 3.0 vCPU-hours."]}}